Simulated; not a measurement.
{"formula": "SrAl2S4", "space_group": "Fddd", "property": "point defect", "of": {"defect": "S vacancy", "site": ["S", "32h", 0.0009, 0.2503, 0.6693]}, "method": {"name": "HSE06 supercell at one k-point, with the atoms held where r²SCAN left them after a search in PBEsol, and corrected for its size", "program": "VASP 6.6.1, with our DFT code for the band gap and the permittivities, and pydefect 0.10.1 for the correction", "known_error": "Seven anion vacancies' levels were 0.5 eV from measured ones on average."}, "notes": ["Only the nearest neighbours are listed, so longer bonds may be left out.", "The remaining notes are on the crystal's structure and ground state.", "The gap in r²SCAN is typically 20 to 30% too narrow, by our tests."], "caution": "Some of these results are doubtful; see the notes after them.", "values": {"host_band_gap_eV": 4.81, "stable_charges": [2, 0, -1, -2], "further_charges_may_be_stable": true, "transition_levels": [{"charges": "+2/0", "above_valence_band_eV": 2.2, "below_conduction_band_eV": 2.61}, {"charges": "0/-1", "above_valence_band_eV": 4.21, "below_conduction_band_eV": 0.61}, {"charges": "-1/-2", "above_valence_band_eV": 4.41, "below_conduction_band_eV": 0.41}]}, "structure": {"origin_choice": 2, "cell": {"a": 12.174, "b": 20.55, "c": 21.04}, "sites": [["Sr", "8a", 0.125, 0.125, 0.125], ["Sr", "8b", 0.125, 0.125, 0.625], ["Sr", "16g", 0.125, 0.125, 0.3736], ["Al", "32h", 0.084, 0.303, 0.2499], ["Al", "32h", 0.1219, 0.2627, 0.7504], ["S", "32h", 0.0007, 0, 0.9189], ["S", "32h", 0.0009, 0.2503, 0.6693], ["S", "32h", 0.0097, 0.3459, 0.4992], ["S", "32h", 0.014, 0.0747, 0.7507]], "relaxed_in": "r²SCAN", "starting_structure": "a calculated one from the Materials Project"}, "ground_state": {"method": "r²SCAN", "program": "our DFT code", "energy_above_hull_meV_per_atom": 0, "magnetic_order": "none"}, "notes_on_the_results": {"notes": ["Charges from +2 to −4 were calculated, in a supercell of 56 atoms whose images lie 11.9 Å apart. There, at one mean-value k-point, away from Γ, VASP relaxed 22 defect structures with PBEsol, and then, with r²SCAN, the best at each charge that the defect held. A relaxation stops, often at its first step in the second functional, once it is predicted to gain under 4 meV more in the first or 8 meV in the second, and that gain is counted. One that runs out of steps may have up to 50 meV left. The size correction (after Kumagai and Oba) uses a static permittivity of 7.4 to 8.2 by axis. Of three sites it is on the one that is lowest at a charge of +2, by 0.24 and 0.38 eV in PBEsol. Its other charges were started only there, and on another site its levels may differ. Of the four sites that S has, only three were calculated.", "VASP then ran HSE06 on five of the defect's structures and on the perfect cell, with the atoms held. Those are the states that were stable in r²SCAN or might become so, and the hybrid hasn't tested any other charge. The valence-band top is the perfect cell's highest level, moved by r²SCAN's step from its k-point to the true top, and the gap of 4.8 eV is HSE06's by our DFT code.", "As the Fermi level rises through the gap, the defect's charge seems to go from +2 to 0, then −1, then −2. (+2/0) lies 2.20 eV above the valence-band top and 2.61 eV below the conduction-band bottom. It takes more than one electron at once (negative U), and there the charge +1 lies 0.28 eV higher. (0/−1) lies 4.21 eV above the valence-band top and 0.61 eV below the conduction-band bottom. (−1/−2) lies 4.41 eV above the valence-band top and 0.41 eV below the conduction-band bottom.", "Counting from the valence-band top, the study from r²SCAN's energies, in the same gap, has (+2/0) at 2.19 eV; (0/−1) at 4.20 eV; (−1/−2) at 4.54 eV.", "At a charge of +2, one Al atom nearby moves 1.2 Å away from the site, and then has 4 S at 2.18 to 2.50 Å, while one other Al atom moves 1.2 Å away from the site. At a charge of 0, its 2 nearest Al (at first 2.27 Å away) move about 0.15 Å inwards. At a charge of −1, with one unpaired electron and 61% of the atoms' spin on two Al, its 2 nearest Al (at first 2.27 Å away) move about 0.35 Å inwards. At a charge of −2, its 2 nearest Al (at first 2.27 Å away) move about 0.45 Å inwards.", "The study in r²SCAN has these doubts, which the hybrid hasn't tested. With the Fermi level at the conduction-band bottom, Al on S's site and a distant vacancy of Al together cost 0.8 eV less, so there this vacancy may turn into such a pair. A separate search, for the crystal's doping limits, found this defect lower, with a formation energy at the valence-band top of 5.74 eV at a charge of −1 and 10.32 eV at −2, though perhaps on another site. So a stable charge or a level may be missing or wrong here.", "The charge −1 is stable by only 0.10 eV, which is within this method's error, so it may not be stable at all. HSE06 often makes so wide a gap too narrow, by a few tenths of an eV or, in the widest, by over 2 eV, so levels may lie further from one edge or both than is given, and one just inside the true gap may be missed."]}, "run_times": {"this_property": ["Our DFT code, r²SCAN single point (56 atoms, 2×2×2 k-mesh): 31 s on 4 vCPUs (AMD EPYC).", "Our DFT code, HSE06 single point with band energies (56 atoms, 4 k-points, bands at 1 k-point): 3.6 min on 32 vCPUs (AMD EPYC).", "Our DFT code, r²SCAN single point with band energies (56 atoms, 3×3×3 k-mesh, bands at 4 k-points): 23 s on 16 vCPUs (AMD EPYC).", "Our DFT code, r²SCAN DFPT Γ-point phonons, permittivity and Born charges with their ground state (56 atoms, 2×2×2 k-mesh, further k-points of its own for the field's response): 3.5 min on 16 vCPUs (AMD EPYC).", "pydefect, finite-size charge corrections, 28 runs: 1 to 3 s each on 4 vCPUs, summing to 62 s.", "Its runs, timed or not, include those on the perfect crystal, and the semilocal search for the defect's structures."]}}